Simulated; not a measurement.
{"formula": "Ag2SiS3", "space_group": "Cc", "property": "Seebeck coefficient against doping and temperature", "of": {"carriers": "electrons"}, "method": {"name": "Boltzmann equation at a constant relaxation time, on r²SCAN's bands with spin–orbit coupling", "program": "The DFT code and BoltzTraP2 26.3.1", "known_error": "In our only tests with gaps over 1 eV in r²SCAN, on three oxides and TiCoSb, whose gaps reach 2.2 eV, it fell short of all 14 measured coefficients, typically by a third."}, "notes": ["BoltzTraP2 interpolated the bands from 321 k-points that symmetry leaves distinct, and misses further points near the edges by about 1 meV.", "Each mass is that of one parabolic band with as many electrons and the same conductivity or Seebeck coefficient.", "The values without an axis are for grains of all orientations side by side. In so low a symmetry the axes are the conductivity's principal ones, which are found anew at each doping and temperature.", "While one sign of carrier conducts, the coefficient depends on how the relaxation time changes with energy, and not on its length. The second set of values has scattering in proportion to the density of states, which in doped crystals missed measurements by more, nearly always falling short, and sometimes had the wrong sign.", "The highest power factor is sought among the dopings of 10¹⁷ to 10²¹ per cm³ that give the coefficient the carriers' own sign, and leave the Fermi level within 0.5 eV of the gap.", "Doping only moves the Fermi level in the static crystal's bands, which is crude at 10²¹ per cm³. Phonon drag and polarons are left out, and whether the crystal can be so doped or so heated isn't calculated.", "The remaining notes are on the crystal's structure and ground state.", "r²SCAN puts Cu's and Ag's filled d levels too high, so such a compound's gap is typically 0.6 to 1.1 eV too narrow, and can close."], "caution": "Some of these results are doubtful; see the notes after them.", "values": {"net_doping_per_cm3": [1e+18, 1e+19, 1e+20, 1e+21], "seebeck_coefficient_microvolt_per_K": {"300 K": [-309, -133, -36, null], "600 K": [-400, -210, -70, null], "900 K": [-456, -262, -103, null]}, "seebeck_coefficient_with_scattering_by_density_of_states_microvolt_per_K": {"300 K": [-258, -93, -14, null], "600 K": [-345, -160, -31, null], "900 K": [-397, -205, -50, null]}, "seebeck_coefficient_by_axis_microvolt_per_K": {"best conducting": {"300 K": [-309, -133, -37, null], "600 K": [-401, -212, -73, null], "900 K": [-458, -265, -107, null]}, "second": {"300 K": [-308, -132, -35, null], "600 K": [-399, -209, -68, null], "900 K": [-453, -259, -97, null]}, "third": {"300 K": [-309, -133, -36, null], "600 K": [-400, -210, -70, null], "900 K": [-456, -262, -102, null]}}, "conductivity_over_relaxation_time_1e18_per_ohm_m_s": {"300 K": [0.12, 1.1, 9.1, null], "600 K": [0.11, 1.1, 8.8, null], "900 K": [0.1, 0.98, 8.4, null]}, "conductivity_over_relaxation_time_by_axis_1e18_per_ohm_m_s": {"best conducting": {"300 K": [0.13, 1.3, 11, null], "600 K": [0.13, 1.2, 11, null], "900 K": [0.12, 1.2, 10, null]}, "second": {"300 K": [0.12, 1.1, 8.8, null], "600 K": [0.11, 1.0, 8.5, null], "900 K": [0.099, 0.96, 8.0, null]}, "third": {"300 K": [0.097, 0.94, 7.6, null], "600 K": [0.09, 0.88, 7.4, null], "900 K": [0.084, 0.82, 7.0, null]}}, "fermi_level_above_the_conduction_band_bottom_eV": {"300 K": [-0.03, 0.06, 0.29, null], "600 K": [-0.11, 0.03, 0.28, null], "900 K": [-0.22, -0.03, 0.26, null]}, "conductivity_mass_in_electron_masses": {"300 K": [0.24, 0.25, 0.31, null], "600 K": [0.26, 0.27, 0.32, null], "900 K": [0.28, 0.29, 0.34, null]}, "seebeck_mass_in_electron_masses": {"300 K": [0.24, 0.24, 0.26, null], "600 K": [0.24, 0.24, 0.26, null], "900 K": [0.25, 0.25, 0.27, null]}, "highest_power_factor_over_relaxation_time_1e10_W_per_m_K2_s": {"300 K": 2.0, "600 K": 5.3, "900 K": 9.3}, "doping_at_that_power_factor_per_cm3": {"300 K": 1e+19, "600 K": 3e+19, "900 K": 5e+19}, "seebeck_coefficient_at_that_power_factor_microvolt_per_K": {"300 K": -135, "600 K": -137, "900 K": -140}, "gap_of_these_bands_eV": 1.8}, "structure": {"cell": {"a": 6.601, "b": 12.344, "c": 6.428, "beta": 103.86}, "sites": [["Ag", "4a", 0, 0.0999, 0], ["Ag", "4a", 0.0319, 0.2621, 0.5146], ["Si", "4a", 0.4778, 0.0792, 0.4841], ["S", "4a", 0.1036, 0.4399, 0.3373], ["S", "4a", 0.1292, 0.282, 0.9156], ["S", "4a", 0.1543, 0.0806, 0.4098]], "relaxed_in": "r²SCAN", "starting_structure": "a calculated one from the Open Quantum Materials Database"}, "ground_state": {"method": "r²SCAN", "program": "dft", "energy_above_hull_meV_per_atom": 14, "magnetic_order": "none"}, "notes_on_the_results": {"notes": ["The bands have a gap of 1.80 eV, against a gap of 1.82 eV without spin–orbit coupling.", "Within 0.3 eV of their bottom, the conduction bands have minima at Γ (one valley).", "A null Seebeck coefficient at one doping is where the Fermi level would lie over 0.5 eV beyond the gap, which wasn't calculated.", "The remaining notes are on the crystal's structure and ground state.", "Started from a learned potential's guess instead, DFT relaxes the crystal into another form, with space group Cc and 20.89 Å³ per atom, which is 10 meV per atom lower.", "Another structure of this formula, one from the Materials Project in space group P2_1/c, lies 11 meV per atom below the crystal."]}, "run_times": {"this_property": ["r²SCAN+SOC single point with band energies, 3 runs (12 atoms, 36 k-points): from 21 s (bands at 46 k-points) to 76 s (bands at 263 k-points) on 16 vCPUs (AMD EPYC), summing to 2.0 min.", "BoltzTraP2, band interpolation and Boltzmann transport (12 atoms, 16 bands, 321 irreducible k-points): 7 s on 4 vCPUs (AMD EPYC).", "BoltzTraP2, band interpolation and search for valleys (12 atoms, 16 bands, 321 irreducible k-points): 3 s on 4 vCPUs (AMD EPYC).", "Together these used 33 vCPU-minutes."]}}